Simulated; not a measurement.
{"material": "Fd-3m LaMg₂(111) on P6₃/mmc Ru(0001)", "family": "joints between two conductors", "design": {"substrate": "Ru", "film": "LaMg2", "fit": 1}, "method": "One abrupt interface between two stoichiometric slabs in vacuum, at 0 K, with the film strained to the substrate. Indices are on the axes of each space group's standard setting. Each crystal was relaxed beforehand in r²SCAN+rVV10 in VASP. The learned potential PET-MAD ranked its faces and endings, and with D3 chose the arrangement, and but for magnetic metals and some other magnets set the film's thinning and inner displacements and each slab's far face, which DFT holds as they are. r²SCAN+rVV10 in our DFT code (PAW, 480 eV, dipole correction) relaxed up to 6 Å on each side of the interface, and the same atoms of each slab alone, for up to three pairs of endings. The values are those of the pair with the highest work of separation less the cost of its two cuts, which is the potential's less what the bare slabs gain in DFT.", "check_against_measurements": {"summary": "The works were compared with published values for 30 pairs. The 6 pairs of solid elements, whose values rest on estimated surface energies, were 0.27 J/m² off (root mean square), but the 24 of a metal on a carbide, nitride or boride, mostly measured as liquid drops and then raised by 28% (the median by which the solid metals' calculated surface energies exceed their liquids' measured surface tensions), were 1.3 J/m² too high on average, and their differences hardly beat predicting none (1.15 against 1.26 J/m²). The work functions of 41 faces, nearly all of elements, were 0.31 eV off, and 0.11 eV too low on average. Works between other compounds, and the distance, are unchecked. About a fifth of the library was added after this comparison: most of its magnets, ordered alloys and semimetals, every crystal of over 24 atoms, and those with Pr, Nd or a noble gas.", "properties": {"work of separation": {"bar": "missed, with an error in a change of 1.18 J/m², against a bar of 0.45 and 1.44 for predicting no change", "least_change_taken_as_resolved": "1.45 J/m²"}, "contact potential": {"bar": "missed, with an error in a change of 0.41 eV, against a bar of 0.30 and 0.82 for predicting no change", "least_change_taken_as_resolved": "0.45 eV"}}}, "warnings": ["Nothing tests how far the two crystals would react in time, or whether this interface could be grown. Other faces, endings or oxygen contents can give very different values."], "substrate": {"formula": "Ru", "space_group": "P6_3/mmc", "lattice_lengths_A": [2.699, 2.699, 4.267], "face": "(0001)", "cells_in_the_ending": 1, "outer_planes_before_relaxing": "Ru, Ru at 2.1 Å", "bare_work_function_eV": 5.14}, "film": {"formula": "LaMg2", "space_group": "Fd-3m", "lattice_lengths_A": [8.759, 8.759, 8.759], "face": "(111)", "cells_in_the_ending": 1, "outer_planes_before_relaxing": "La, Mg at 0.6 Å, La at 1.3 Å", "on_the_relaxed_bare_face": "each element's outermost atom lies at a depth of 0.0 Å for La and 0.4 Å for Mg", "note": "The lattice lengths are the unstrained crystal's, and the bare levels the strained film's.", "bare_work_function_eV": 3.12}, "fit": "3 cells of LaMg₂(111) on 16 of Ru(0001), with [11-2] along [11-20], in 101.0 Å² and 150 atoms; the film is strained by +0.7% and +0.7% in the plane and −0.4% along its normal", "values": {"work_of_separation_J_per_m2": 3.43, "shortest_distance_across_A": 2.43, "contact_potential_eV": -2.02}, "standard_errors": {}, "definitions": {"work_of_separation_J_per_m2": "The energy to part the interface into two relaxed slabs, with the film still strained.", "shortest_distance_across_A": "The shortest distance between an atom of the substrate and one of the film.", "contact_potential_eV": "The film's work function less the substrate's, on the bare faces that join."}, "search": ["the learned potential PET-MAD, with D3's dispersion, relaxed 32 placings of 2 pairs of endings, and has a work of separation of 3.34 J/m² for this one", "Ru ends, before relaxing and in one cell of its face, in Ru, Ru at 2.1 Å", "LaMg₂ ends, before relaxing and in one cell of its face, in La, Mg at 0.6 Å, La at 1.3 Å"], "other_endings": ["in the same DFT with LaMg₂ ending in Mg₃, La at 1.9 Å, Mg at 2.5 Å, which ranks 0.41 J/m² behind: contact potential −1.30 eV and work of separation 3.00 J/m², with a bare work function of 3.83 eV for LaMg₂ and Mg–Ru nearest across (its joined cell's furthest atom, of La, moved 0.65 Å)"], "bonding": "shortest distance across 2.43 Å (La–Ru, the film's atom first); contacts within 1.17 times their covalent radii and 0.7 Å of both atoms' shortest: La–Ru 12.9 per nm² at 2.43–3.22 Å, Mg–Ru 11.9 per nm² at 2.64–3.31 Å", "structure": {"cell_A": [[10.797, 0.0, 0.0], [-5.398, 9.35, 0.0], [0.0, 0.0, 40.32]], "symbols": "Ru Ru Ru Ru Ru Ru Ru Ru Ru Ru Ru Ru Ru Ru Ru Ru Ru Ru Ru Ru Ru Ru Ru Ru Ru Ru Ru Ru Ru Ru Ru Ru Ru Ru Ru Ru Ru Ru Ru Ru Ru Ru Ru Ru Ru Ru Ru Ru Ru Ru Ru Ru Ru Ru Ru Ru Ru Ru Ru Ru Ru Ru Ru Ru Ru Ru Ru Ru Ru Ru Ru Ru Ru Ru Ru Ru Ru Ru Ru Ru Ru Ru Ru Ru Ru Ru Ru Ru Ru Ru Ru Ru Ru Ru Ru Ru Mg Mg Mg La Mg La Mg Mg Mg La Mg La Mg Mg Mg La Mg La Mg Mg Mg La Mg La Mg Mg Mg La Mg La Mg Mg Mg La Mg La Mg Mg Mg La Mg La Mg Mg Mg La Mg La Mg Mg Mg La Mg La", "substrate_atoms": 96, "positions_from_the_learned_potential_A": [[0.0, 1.56, 7.43], [1.35, 0.78, 9.48], [-0.0, 1.56, 11.63], [1.34, 0.78, 13.75], [-0.01, 1.56, 15.92], [1.43, 0.84, 18.01], [-1.35, 3.89, 7.43], [0.0, 3.12, 9.48], [-1.35, 3.89, 11.63], [-0.0, 3.11, 13.76], [-1.33, 3.9, 15.9], [0.0, 3.11, 18.08], [-2.7, 6.23, 7.43], [-1.35, 5.45, 9.48], [-2.7, 6.23, 11.63], [-1.35, 5.46, 13.77], [-2.7, 6.25, 15.9], [-1.43, 5.43, 18.03], [-4.05, 8.57, 7.43], [-2.7, 7.79, 9.48], [-4.05, 8.57, 11.63], [-2.7, 7.79, 13.76], [-4.04, 8.58, 15.92], [-2.7, 7.79, 18.08], [2.7, 1.56, 7.43], [4.05, 0.78, 9.48], [2.7, 1.56, 11.63], [4.03, 0.76, 13.74], [2.69, 1.55, 15.86], [4.06, 0.8, 17.96], [1.35, 3.89, 7.43], [2.7, 3.12, 9.48], [1.35, 3.89, 11.63], [2.68, 3.11, 13.74], [1.34, 3.88, 15.89], [2.76, 3.11, 17.95], [0.0, 6.23, 7.43], [1.35, 5.45, 9.48], [-0.0, 6.23, 11.63], [1.34, 5.46, 13.77], [0.0, 6.23, 15.96], [1.42, 5.39, 18.03], [-1.35, 8.57, 7.43], [0.0, 7.79, 9.48], [-1.35, 8.57, 11.63], [0.0, 7.79, 13.77], [-1.35, 8.55, 15.9], [0.02, 7.87, 18.04], [5.4, 1.56, 7.43], [6.75, 0.78, 9.48], [5.4, 1.56, 11.63], [6.76, 0.77, 13.74], [5.39, 1.52, 15.8], [6.72, 0.83, 17.96], [4.05, 3.89, 7.43], [5.4, 3.12, 9.48], [4.05, 3.89, 11.63], [5.4, 3.12, 13.73], [4.02, 3.92, 15.8], [5.4, 3.11, 17.75], [2.7, 6.23, 7.43], [4.05, 5.45, 9.48], [2.7, 6.23, 11.63], [4.04, 5.47, 13.74], [2.69, 6.24, 15.9], [4.06, 5.43, 17.96], [1.35, 8.57, 7.43], [2.7, 7.79, 9.48], [1.35, 8.57, 11.63], [2.7, 7.79, 13.76], [1.36, 8.57, 15.9], [2.7, 7.79, 18.08], [8.1, 1.56, 7.43], [9.45, 0.78, 9.48], [8.1, 1.56, 11.63], [9.45, 0.77, 13.75], [8.11, 1.55, 15.87], [9.36, 0.81, 18.01], [6.75, 3.89, 7.43], [8.1, 3.12, 9.48], [6.75, 3.89, 11.63], [8.12, 3.11, 13.74], [6.79, 3.91, 15.8], [8.07, 3.11, 17.95], [5.4, 6.23, 7.43], [6.75, 5.45, 9.48], [5.4, 6.23, 11.63], [6.75, 5.47, 13.74], [5.39, 6.25, 15.86], [6.72, 5.4, 17.95], [4.05, 8.57, 7.43], [5.4, 7.79, 9.48], [4.05, 8.57, 11.63], [5.4, 7.8, 13.75], [4.05, 8.56, 15.92], [5.41, 7.69, 18.01], [2.7, 1.53, 32.89], [-0.0, 9.33, 32.89], [2.71, 4.66, 32.89], [5.4, 3.09, 31.12], [-1.79, 9.33, 30.46], [1.8, 3.1, 29.91], [-0.89, 7.77, 27.99], [-3.59, 9.33, 27.99], [4.51, 1.54, 27.99], [1.81, 3.1, 26.1], [5.41, 3.1, 25.47], [-1.8, 9.33, 24.83], [0.92, 4.62, 23.05], [3.54, 3.1, 23.03], [0.91, 1.59, 23.04], [3.65, 0.05, 20.64], [1.66, 3.11, 20.34], [5.39, 3.11, 20.22], [8.1, 4.65, 32.89], [-0.0, 3.1, 32.89], [-2.69, 7.78, 32.89], [0.0, 6.21, 31.12], [9.0, 3.1, 30.46], [7.2, 6.22, 29.91], [9.91, 1.54, 27.99], [7.21, 3.1, 27.99], [-0.89, 4.66, 27.99], [7.21, 6.21, 26.1], [0.01, 6.22, 25.47], [9.0, 3.1, 24.83], [-4.46, 7.74, 23.04], [-1.84, 6.22, 23.04], [6.33, 4.71, 23.02], [8.91, 3.1, 20.63], [-3.52, 6.34, 20.34], [0.0, 6.22, 20.22], [2.7, 7.76, 32.89], [5.4, 6.22, 32.89], [8.11, 1.54, 32.89], [5.4, 9.33, 31.12], [3.61, 6.22, 30.46], [1.8, 9.34, 29.91], [4.51, 4.66, 27.99], [1.81, 6.22, 27.99], [4.51, 7.77, 27.99], [1.81, 9.33, 26.1], [5.41, 9.33, 25.47], [3.6, 6.22, 24.83], [6.33, 1.49, 23.02], [3.56, 9.32, 23.04], [0.93, 7.81, 23.05], [3.64, 6.15, 20.64], [1.87, 9.21, 20.34], [5.4, 9.33, 20.2]], "relaxed_positions_A": [[0.0, 1.56, 7.43], [1.35, 0.78, 9.48], [-0.0, 1.56, 11.63], [1.34, 0.78, 13.77], [-0.01, 1.56, 15.9], [1.42, 0.83, 17.98], [-1.35, 3.89, 7.43], [0.0, 3.12, 9.48], [-1.35, 3.89, 11.63], [-0.01, 3.12, 13.77], [-1.34, 3.89, 15.9], [-0.0, 3.11, 18.02], [-2.7, 6.23, 7.43], [-1.35, 5.45, 9.48], [-2.7, 6.23, 11.63], [-1.36, 5.46, 13.78], [-2.71, 6.24, 15.9], [-1.43, 5.42, 18.02], [-4.05, 8.57, 7.43], [-2.7, 7.79, 9.48], [-4.05, 8.57, 11.63], [-2.71, 7.79, 13.77], [-4.05, 8.58, 15.9], [-2.72, 7.79, 18.03], [2.7, 1.56, 7.43], [4.05, 0.78, 9.48], [2.7, 1.56, 11.63], [4.03, 0.77, 13.75], [2.7, 1.56, 15.86], [4.04, 0.79, 17.95], [1.35, 3.89, 7.43], [2.7, 3.12, 9.48], [1.35, 3.89, 11.63], [2.68, 3.12, 13.75], [1.34, 3.89, 15.9], [2.75, 3.12, 17.94], [0.0, 6.23, 7.43], [1.35, 5.45, 9.48], [-0.0, 6.23, 11.63], [1.34, 5.46, 13.79], [-0.01, 6.24, 15.94], [1.41, 5.41, 18.01], [-1.35, 8.57, 7.43], [0.0, 7.79, 9.48], [-1.35, 8.57, 11.63], [-0.01, 7.79, 13.78], [-1.36, 8.56, 15.9], [0.0, 7.88, 18.01], [5.4, 1.56, 7.43], [6.75, 0.78, 9.48], [5.4, 1.56, 11.63], [6.75, 0.77, 13.75], [5.39, 1.52, 15.81], [6.71, 0.83, 17.94], [4.05, 3.89, 7.43], [5.4, 3.12, 9.48], [4.05, 3.89, 11.63], [5.39, 3.12, 13.75], [4.01, 3.92, 15.81], [5.39, 3.12, 17.79], [2.7, 6.23, 7.43], [4.05, 5.45, 9.48], [2.7, 6.23, 11.63], [4.04, 5.48, 13.75], [2.69, 6.25, 15.9], [4.05, 5.46, 17.95], [1.35, 8.57, 7.43], [2.7, 7.79, 9.48], [1.35, 8.57, 11.63], [2.69, 7.8, 13.77], [1.35, 8.57, 15.9], [2.7, 7.8, 18.02], [8.1, 1.56, 7.43], [9.45, 0.78, 9.48], [8.1, 1.56, 11.63], [9.44, 0.78, 13.77], [8.1, 1.57, 15.86], [9.37, 0.82, 17.98], [6.75, 3.89, 7.43], [8.1, 3.12, 9.48], [6.75, 3.89, 11.63], [8.1, 3.11, 13.75], [6.78, 3.91, 15.81], [8.08, 3.11, 17.95], [5.4, 6.23, 7.43], [6.75, 5.45, 9.48], [5.4, 6.23, 11.63], [6.74, 5.47, 13.75], [5.39, 6.23, 15.86], [6.71, 5.41, 17.94], [4.05, 8.57, 7.43], [5.4, 7.79, 9.48], [4.05, 8.57, 11.63], [5.39, 7.8, 13.77], [4.05, 8.57, 15.9], [5.38, 7.7, 17.99], [2.68, 1.53, 32.99], [-0.02, 9.33, 32.99], [2.7, 4.66, 32.99], [5.38, 3.09, 31.22], [-1.81, 9.33, 30.56], [1.79, 3.1, 30.01], [-0.91, 7.77, 28.09], [-3.61, 9.33, 28.09], [4.49, 1.54, 28.09], [1.79, 3.09, 26.2], [5.39, 3.09, 25.57], [-1.8, 9.35, 24.86], [0.91, 4.63, 23.09], [3.55, 3.11, 23.06], [0.91, 1.58, 23.09], [3.65, 0.06, 20.62], [1.64, 3.12, 20.34], [5.39, 3.12, 20.23], [8.08, 4.64, 32.99], [-0.02, 3.09, 32.99], [-2.7, 7.77, 32.99], [-0.01, 6.21, 31.22], [8.99, 3.09, 30.56], [7.18, 6.21, 30.01], [9.89, 1.54, 28.09], [7.19, 3.09, 28.09], [-0.91, 4.65, 28.09], [7.19, 6.21, 26.2], [-0.01, 6.21, 25.57], [8.99, 3.11, 24.88], [-4.47, 7.75, 23.08], [-1.84, 6.23, 23.09], [6.32, 4.7, 23.06], [8.9, 3.11, 20.63], [-3.53, 6.35, 20.34], [0.0, 6.23, 20.2], [2.68, 7.76, 32.99], [5.38, 6.21, 32.99], [8.09, 1.54, 32.99], [5.38, 9.32, 31.22], [3.59, 6.21, 30.56], [1.79, 9.33, 30.01], [4.49, 4.65, 28.09], [1.79, 6.21, 28.09], [4.49, 7.77, 28.09], [1.79, 9.33, 26.2], [5.39, 9.33, 25.57], [3.6, 6.22, 24.88], [6.32, 1.51, 23.05], [3.56, 9.33, 23.08], [0.93, 7.81, 23.09], [3.64, 6.16, 20.62], [1.88, 9.22, 20.34], [5.41, 9.36, 20.2]], "largest_force_eV_per_A": 0.054}, "run_times": ["structure search with the learned potential PET-MAD and D3 (150 atoms): 204 s on 16 vCPUs (AMD EPYC).", "r²SCAN+rVV10 relaxation of a slab in our DFT code, 5 runs (54 to 150 atoms): 34 to 798 s each on 16 vCPUs (AMD EPYC).", "r²SCAN+rVV10 single point of a slab in our DFT code, 2 runs (150 atoms): 298 to 600 s each on 60 vCPUs (AMD EPYC).", "r²SCAN+rVV10 single point of a slab in our DFT code, 3 runs (54 to 96 atoms): 42 to 172 s each on 16 vCPUs (AMD EPYC, Intel Xeon)."]}